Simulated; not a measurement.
{"formula": "Sc5Pb3", "space_group": "P6_3/mcm", "property": "relaxed structure and ground state", "method": {"name": "MS2", "program": "VASP 6.6.1", "in_general": "The crystal is relaxed with density functional theory in VASP, a plane-wave PAW code, using MS2, a meta-GGA functional, with spin. DFT starts from a learned potential's guess (PET-MAD or PET-OMat) where that lies near the starting structure, and from the starting structure too where the guess goes far. A few collinear magnetic orders are tried wherever a moment survives, and the relaxation keeps the starting symmetry unless such an order lowers it. All this is at 0 K, for perfectly ordered crystals, without zero-point energy, spin–orbit coupling, a Hubbard U or long-range dispersion forces. VASP gives the energies, forces and stresses, and our own optimiser moves the atoms and the cell, with the stress corrected for the finite cutoff. In our tests, runs on one structure settled in states up to 0.17 eV per atom apart, and volumes were up to 8% too small."}, "values": {"volume_Å3_per_atom": 23.91, "density_g_per_cm3": 7.35, "formation_energy_eV_per_atom": -0.553, "band_gap_eV": 0.0, "magnetic_order": "none"}, "structure": {"cell": {"a": 8.485, "c": 6.137}, "sites": [["Sc", "4d", "1/3", "2/3", 0], ["Sc", "6g", 0.2356, 0, 0.25], ["Pb", "6g", 0.6056, 0, 0.25]], "relaxed_in": "MS2", "starting_structure": "a measured one from the Crystallography Open Database", "before_relaxation": {"space_group": "P6_3/mcm", "cell": {"a": 8.467, "c": 6.158}, "sites": [["Sc", "4d", "1/3", "2/3", 0], ["Sc", "6g", 0.24, 0, 0.25], ["Pb", "6g", 0.606, 0, 0.25]]}}, "measured": ["Measured at an unlisted temperature: a = 8.467 Å and c = 6.158 Å (Jeitschko and Parthé, Acta Crystallographica 19, 275, 1965; COD 2310215). The relaxed volume is 0.1% larger. In the measured cell, the relaxed fractional coordinates put every atom within 0.04 Å of its measured place."], "notes_on_the_results": {"notes": ["Relaxed Sc₅Pb₃: space group P6_3/mcm, 16 atoms in the primitive cell, 23.91 Å³ per atom, 7.35 g/cm³", "Neighbours: Sc1 has 6 Pb at 3.03 Å and 8 Sc (2 at 3.07 and 6 at 3.66 Å). Sc2 has 5 Pb (2 at 2.92, 1 at 3.14 and 2 at 3.35 Å) and 10 Sc (2 at 3.46 and 8 at 3.66 Å). Pb has 9 Sc at 2.92 to 3.35 Å and 2 Pb at 3.55 Å.", "Formation energy: −0.553 eV per atom, from hcp Sc (space group P6_3/mmc, ferromagnetic in MS2, unlike the real metal) and fcc Pb (space group Fm-3m).", "Magnetism: no moments. No lower state came from starting with parallel spins.", "Band gap (MS2): none, so it is a metal. The density of states at the Fermi level, averaged over about 0.1 eV, is 0.65 per eV per atom."]}, "run_times": {"this_calculation": ["The learned potential PET-MAD, first guess at the structure, which DFT may not use (16 atoms): 13 s on 4 vCPUs (AMD EPYC).", "VASP, MS2 single point, 3 runs (16 atoms, light settings): from 6.9 min (80 k-points) to 18 min (80 k-points, spin-polarised) on 4 vCPUs, summing to 33 min.", "VASP, MS2 single point (16 atoms, 175 k-points): 7.5 min on 16 vCPUs (Intel Xeon).", "The learned potential PET-OMat, finite-difference Hessian to precondition DFT's relaxation (16 atoms): 10 s on 4 vCPUs (AMD EPYC).", "VASP, MS2 relaxation (16 atoms, 80 k-points, 3 steps): 11 min on 16 vCPUs (AMD EPYC).", "VASP, MS2 single point with band energies (16 atoms, 175 k-points, bands at 64 k-points): 14 min on 16 vCPUs (Intel Xeon).", "Together these used 11 vCPU-hours."]}}